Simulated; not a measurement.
{"formula": "Li4RhZrO6", "space_group": "C2", "property": "refractive index and optical absorption", "method": {"name": "r²SCAN by independent particles, moved to HSE06's gap, without excitons, local fields, phonons or spin–orbit coupling", "program": "dft", "known_error": "We have no test on magnets, and in our tests on 54 other crystals with direct gaps over 1.2 eV, it missed the refractive index measured below the gap by 3% on average."}, "notes": ["The onsets share the error of HSE06's gap. In our one test on a magnet of a 4d or 5d metal HSE06's gap was about 2 eV wider than the measured one, and in 44 magnetic insulators of 3d metals it missed by 0.7 eV on average.", "Coordinates of k are in the reciprocal axes of the conventional cell.", "The remaining notes are on the crystal's structure and ground state.", "r²SCAN can choose the wrong magnetic order, or give one to a crystal that really has none."], "caution": "Some of these results are doubtful; see the notes after them.", "structure": {"cell": {"a": 5.175, "b": 8.994, "c": 5.169, "beta": 108.62}, "sites": [["Li", "2a", 0, 0, 0], ["Li", "2a", 0, 0.3129, 0], ["Li", "2a", 0, 0.6856, 0], ["Li", "2b", 0, 0.1617, 0.5], ["Rh", "2b", 0, 0.8282, 0.5], ["Zr", "2b", 0, 0.4989, 0.5], ["O", "4c", 0.235, 0.6673, 0.744], ["O", "4c", 0.2417, 0.8319, 0.2666], ["O", "4c", 0.2401, 0.9861, 0.7359]], "relaxed_in": "r²SCAN", "starting_structure": "a calculated one from the Open Quantum Materials Database"}, "values": {"refractive_index_at_long_wavelengths": 2.29, "electronic_permittivity": 5.23, "refractive_index_at_589_nm": 2.23, "refractive_index_at_589_nm_by_polarisation": {"at 26° from c": 1.77, "at 34° from b": 2.08, "at 39° from a": 2.83}, "birefringence_at_long_wavelengths": 0.288, "birefringence_at_589_nm": 1.059, "abbe_number": null, "onset_of_direct_absorption_at_1_per_μm_eV": 1.8, "onset_above_band_gap_eV": 0.04, "onset_of_direct_absorption_at_10_per_μm_eV": 1.91, "direct_absorption_at_589_nm_per_μm": 29, "efficiency_of_an_ideal_solar_cell_0.5_μm_thick_by_direct_absorption_percent": 18.2}, "ground_state": {"method": "r²SCAN", "program": "dft", "energy_above_hull_meV_per_atom": 29, "magnetic_order": "ferromagnetic", "kind_of_order_is_decided_in_this_method": false}, "notes_on_the_results": {"notes": ["Every transition is moved up by 1.45 eV, which makes the least direct gap 1.80 eV, as in HSE06. The band gap in HSE06 is 1.76 eV, and without phonons nothing is absorbed between the two.", "The transition across r²SCAN's least direct gap, at a point near k = (0.47, 0.39, −0.1), is weak: its Kane energy 2|p|²/m is 0.01 eV, as a mean over polarisations. No transition at that point up to 3.0 eV higher has a mean Kane energy of 1 eV.", "The polarisations' onsets lie close together: their spread, from where one reaches 1 per μm to where all do, is 0.03 eV.", "Up to 9 eV, the mean ε₂, smoothed by 0.1 eV, has 5 peaks, of which the lowest in energy and the most prominent are 5.6 at 2.1 eV, 2.1 at 3.4 eV, 7.5 at 6.5 eV and 4.7 at 8.5 eV.", "Light of 589 nm lies above the direct gap, so the index there is the real part of a complex one, which we haven't tested and which can change fast with the wavelength. The mean index doesn't rise from 656 nm to 486, where it is 3.08 and 1.97, so it has no Abbe number.", "Sunlight (AM1.5G) offers 20.9 mA/cm² above the band gap of 1.76 eV, of which a film 500 nm thick on a mirror, with no reflection at its front, absorbs 13.7. With only the radiative loss of a perfect absorber with that gap, a film's efficiency would be 18.2%. That is as uncertain as the absorption near the edge.", "The shift exceeds the gap that it corrects, so the strength of the absorption near the edge is uncertain. Where that absorption is strong, the index is uncertain too, even at long wavelengths. In a magnet one shift for all transitions is crude, and those within an ion's own shell, which colour many such crystals, are missing. Its magnetic order, with its orbitals, has less symmetry than the given structure, and so adds to any difference between polarisations. Domains, or warmth, would average that part out.", "HSE06 can hold up moments and open a false gap in a compound of a 4d or 5d metal that is really a metal, as many ruthenates and molybdates are.", "The remaining notes are on the crystal's structure and ground state.", "The magnetic order is undecided, since an order that lay near or below parallel spins in rougher runs has no final run on this structure.", "A distortion to a lower symmetry strains the crystal by up to 0.3% and shifts atoms by up to 0.05 Å, which is averaged out in the structure that is given.", "Without a U, the gap in r²SCAN of a compound with moments on an open d shell can be several times too narrow.", "The ground state leaves out spin–orbit coupling, which is strong on Rh, and can change or remove the moments, and with them the order and any gap."]}, "run_times": {"this_property": ["HSE06 single point with band energies (12 atoms, 4×4×4 k-mesh, bands at 5 k-points, spin-polarised): 43 s on 16 vCPUs (Intel Xeon).", "r²SCAN single point with independent-particle optics (12 atoms, 7×7×7 k-mesh, 78 bands, k·p interpolation between the k-points, spin-polarised): 65 s on 16 vCPUs (Intel Xeon).", "r²SCAN single point with independent-particle optics (12 atoms, 7×7×7 k-mesh, 1 k-point for the optics, 24 empty bands, spin-polarised): 66 s on 16 vCPUs (Intel Xeon).", "Together these used 46 vCPU-minutes."]}}